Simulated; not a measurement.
{"formula": "SrAu2S2", "space_group": "I4_1/amd", "property": "point defect", "of": {"defect": "interstitial H"}, "method": {"name": "r²SCAN+rVV10 supercell at one k-point, searched from several starting structures in PBEsol, corrected for its size, and set against HSE06's band edges", "program": "VASP 6.6.1, with our DFT code for the band edges and the permittivity, and pydefect 0.10.1 for the correction", "known_error": "Hydrogen's levels were 0.07 eV from measured ones on average in eight semiconductors; formation energies were 0.5 eV off for Schottky and Frenkel pairs, nearly all in halides, and a like calculation of neutral oxygen vacancies was 0.8 eV off."}, "notes": ["Charges from +1 to −1 were calculated, in a supercell of 50 atoms whose images lie 11.6 Å apart. There, at one mean-value k-point, away from Γ, VASP relaxed eleven defect structures with PBEsol, and then, with r²SCAN+rVV10, the best at each charge that the defect held. A relaxation stops, often at its first step in the second functional, once it is predicted to gain under 4 meV more in the first or 8 meV in the second, and that gain is counted. One that runs out of steps may have up to 50 meV left. The size correction (after Kumagai and Oba) uses a static permittivity of 10.6 to 13.2 by axis.", "H₂ is taken as no richer than at 1000 K and 1 bar, and all else is at 0 K. Steam and hydrogen's other gaseous compounds are counted only as solids at 0 K, so in a crystal that hydrogen reduces easily the true formation energy is higher.", "Only its likeliest places were calculated, so a lower one may have been missed. Only the nearest neighbours are listed, so longer bonds may be left out. HSE06 often makes so wide a gap too narrow, by a few tenths of an eV or, in the widest, by over 2 eV, so levels may lie further from one edge or both than is given, and one just inside the true gap may be missed. The edges' error also passes into the formation energies of charged states, and of those with a shallow or localised carrier.", "The remaining notes are on the crystal's structure and ground state.", "The gap in r²SCAN+rVV10 is typically 20 to 30% too narrow, by our tests.", "With spin–orbit coupling a gap in r²SCAN+rVV10 is usually too narrow, so it needn't be nearer the real one than the gap without."], "values": {"host_band_gap_eV": 2.43, "stable_charges": [1, -1], "transition_levels": [{"charges": "+1/-1", "above_valence_band_eV": 1.59, "below_conduction_band_eV": 0.83}], "formation_energy_with_fermi_level_at_valence_band_top_eV": {"+1": 0.43, "-1": 3.62}, "formation_energy_with_fermi_level_in_mid_gap_eV": 1.64, "growth_for_these_energies": {"favours_the_defect": "most", "chemical_potentials_from_elements_at_0_K_eV": {"H": -0.71}, "in_equilibrium_with": ["H₂ gas at 1000 K and 1 bar"]}}, "structure": {"origin_choice": 2, "cell": {"a": 6.139, "c": 12.59}, "sites": [["Sr", "4a", 0, 0.75, 0.125], ["Au", "8d", 0, 0, 0.5], ["S", "8e", 0, 0.25, 0.1123]], "relaxed_in": "r²SCAN+rVV10", "starting_structure": "a calculated one, made by putting other elements into a structure from the Materials Project or the Crystallography Open Database and relaxing it with the learned potential PET-OMat"}, "ground_state": {"method": "r²SCAN+rVV10", "program": "our DFT code", "energy_above_hull_meV_per_atom": 6, "magnetic_order": "none"}, "notes_on_the_results": {"notes": ["Aligned by the mean electrostatic potential, HSE06's valence-band top lies 0.41 eV below r²SCAN+rVV10's, and its conduction-band bottom 0.23 eV above r²SCAN+rVV10's, whose gap is 1.79 eV with the supercell's settings. These values leave out spin–orbit coupling, which narrows the ground state's gap by 0.19 eV. Unless it is said below, a deep level stays put while those edges move, so its depth changes by that edge's shift.", "The level (+1/−1) takes more than one electron at once (negative U), and there the charge 0 lies 0.10 eV higher with its electron self-trapped (and its self-interaction taken out).", "At a charge of +1, it has 1 S at 1.34 Å, and one Au atom has moved 1.3 Å away from it. At a charge of −1, it has 1 Au at 1.78 Å and 2 Sr at 2.30 Å.", "The following capture's numbers are only for information, and aren't settled, since one of its two states is never stable. At a charge of 0 the defect can capture a hole from the valence-band top, which frees 1.69 eV. The atoms then move, by 4.7 amu^½ Å in mass-weighted distance, and give 0.35 eV to phonons, so the emission peaks at 1.34 eV. Of that relaxation, 0.13 eV is the correction for the cell's size, mostly for the ions' polarisation beyond it. The motion and its forces are only those within the cell. By the forces that set off that motion, the phonons' mean energy is 30 meV, and so the Huang–Rhys factor is 12. That makes the band 0.24 eV wide at half its height in the cold, and 0.33 eV at 300 K. The two states' parabolas cross 1.3 eV up, which is the classical barrier to capture without light. Any error in HSE06's gap passes into these energies. This capture is at the level (+1/0), 1.69 eV above the valence-band top and 0.73 eV below the conduction-band bottom. That isn't among the levels above, since the state at a charge of 0 misses being stable by 0.10 eV where it comes nearest. In that state the electron traps itself. 23% of its orbital is on one Au, with 22% on another Au and 16% in all on two S nearby. The first Au's bond to S, of 2.30 Å, lengthens by 0.05 Å. At another Au, the angle between its two bonds closes from 175° to 161°.", "With the Fermi level at the valence-band top, the formation energy is 2.12 eV at a charge of 0. By these runs that charge is never stable."]}, "run_times": {"this_property": ["Our DFT code, r²SCAN single point, 2 runs (10 atoms): 11 s (36 k-points) and 11 s (144 k-points) on 4 vCPUs (AMD EPYC).", "Our DFT code, r²SCAN single point with band energies, 2 runs (10 atoms, 36 k-points): 9 s (bands at 19 k-points) and 16 s (bands at 49 k-points) on 4 vCPUs (AMD EPYC).", "Our DFT code, HSE06 single point with band energies (10 atoms, 75 k-points, bands at 2 k-points): 58 s on 16 vCPUs (AMD EPYC).", "Our DFT code, r²SCAN single point with band energies (10 atoms, 75 k-points, bands at 4 k-points): 7 s on 4 vCPUs (AMD EPYC).", "Our DFT code, r²SCAN DFPT Γ-point phonons, permittivity and Born charges with their ground state (10 atoms, 75 k-points, further k-points of its own for the field's response): 44 s on 16 vCPUs (AMD EPYC).", "pydefect, finite-size charge corrections, 16 runs: 2 s each on 4 vCPUs (Intel Xeon), summing to 32 s.", "Its runs, timed or not, include those on the perfect crystal, and any on an element, but not those behind its hull of competing phases."]}}